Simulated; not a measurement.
{"formula": "Ca2RhSi", "space_group": "R3m", "property": "one free layer's structure and bands, and the energy to peel it off the crystal", "method": {"name": "r²SCAN+rVV10", "program": "dft", "known_error": "In our tests its exfoliation energies lay within the wide scatter of measurements for three crystals and 35% under the one measurement for a fourth, and of gapless layers only graphene has been compared, whose work function it put 0.3 eV too low."}, "notes": ["Energies are for each Å² that the layer has in the crystal.", "The layer's values leave out spin–orbit coupling.", "The layer was relaxed with about 14 Å of vacuum between its images, keeping its symmetry, and wasn't tested for distortions or unstable vibrations. Its cell is converged to about 0.3% by its stress, with any steps made between relaxations in fixed cells.", "The space group and the ground state are the bulk crystal's, as are the sizes of the errors in the later notes, though their warnings about the method hold for the layer too."], "caution": "Some of these results are doubtful; see the notes after them.", "structure": {"free_layer": {"layer_group_in_its_standard_setting": "p-6m2", "cell": {"a": 4.17, "b": 4.17, "gamma": 120.0}, "columns": ["element", "x", "y", "height_Å"], "atoms": [["Ca", 0.0, 0.0, -1.812], ["Ca", 0.0, 0.0, 1.812], ["Rh", 0.3333, 0.6667, 0.0], ["Si", 0.6667, 0.3333, 0.0]], "relaxed_in": "r²SCAN+rVV10"}, "bulk_crystal": {"cell": {"a": 4.08, "c": 22.852}, "sites": [["Ca", "3a", 0, 0, 0], ["Ca", "3a", 0, 0, 0.173], ["Rh", "3a", 0, 0, 0.4196], ["Si", "3a", 0, 0, 0.7533]], "relaxed_in": "r²SCAN+rVV10", "starting_structure": "a calculated one from the Alexandria database"}}, "values": {"exfoliation_energy_meV_per_Å2": 50.4, "exfoliation_energy_meV_per_atom": 181, "layer_band_gap_eV": 0.0, "layer_states_at_fermi_level_per_eV_per_atom": 0.81, "layer_work_function_eV": 2.82, "layer_magnetic_order": "none", "layer_thickness_between_outermost_nuclei_Å": 3.62, "layer_strain_when_freed_percent": 2.2, "layer_spacing_in_the_crystal_Å": 7.62, "shortest_contact_between_layers_Å": 4.36}, "ground_state": {"method": "r²SCAN+rVV10", "program": "dft", "energy_above_hull_meV_per_atom": 75, "magnetic_order": "none"}, "notes_on_the_results": {"notes": ["Those differ slightly, which adds to the error of any difference between the runs, and can by itself fail a check.", "The shortest contact between the crystal's layers is Ca–Ca, which may be partly a chemical bond, unlike those in the van der Waals crystals of our tests."]}, "run_times": {"this_property": ["r²SCAN+rVV10 single point (4 atoms, 1,764 k-points): 39 s on 4 vCPUs (Intel Xeon).", "r²SCAN+rVV10 single point (4 atoms, 1,764 k-points): 24 s on 16 vCPUs (AMD EPYC).", "r²SCAN+rVV10 single point, 4 runs (4 atoms, cell with vacuum): from 17 s (196 k-points) to 87 s (196 k-points, spin-polarised) on 4 vCPUs (Intel Xeon), summing to 3.4 min.", "r²SCAN+rVV10 relaxation in a fixed cell, 4 runs (4 atoms, 196 k-points, spin-polarised, cell with vacuum): from 61 s to 77 s (both of those: 4 steps) on 16 vCPUs (AMD EPYC), summing to 4.8 min.", "r²SCAN+rVV10 single point with band energies (4 atoms, 169 k-points, bands at 96 k-points, cell with vacuum): 37 s on 4 vCPUs (AMD EPYC).", "Together these used 1.7 vCPU-hours."]}}